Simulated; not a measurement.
{"formula": "ScCo5Zn7", "space_group": "Imm2", "property": "magnetic ground state among collinear orders", "method": {"name": "r²SCAN", "program": "dft", "known_error": "On metals of V to Ni other than oxides and halides in our tests, it told rightly whether a magnet has a net moment or is an antiferromagnet in 82 of 96, made strong magnets' net moments 14% too large on average, and gave moments to 13 of 22 that have no magnetic order. Its competing phases and elements may have used any of our builds. Put on one zero, their energies agreed within 0.13 meV per atom in nine of ten, but about one magnetic run in fifty ended in another state."}, "notes": ["The moments are spins alone, and a site's is that within a sphere whose radius is about 0.4 of its atom's shortest bond.", "A label such as Co1 counts that element's sites, in the structure's order.", "The polarisation is averaged over about 0.1 eV.", "Moments that are too large can reverse the polarisation's sign, as they do in iron.", "r²SCAN puts the magnetic metals Cr, Fe and Co too low in energy beside many of their compounds, so one that has been made can seem unstable, most of all where that element is among its competing phases.", "In our tests r²SCAN made most magnetic metals' net moments too large, a few by over half. A weak moment can be several times too large, and even a large one may not be real."], "caution": "Some of these results are doubtful; see the notes after them.", "values": {"magnetic_order": "ferromagnetic", "kind_of_order_is_decided_in_this_method": true, "net_moment_μB_per_formula_unit": 7.45, "magnetisation_T": 0.5, "site_moments_μB": {"Sc": -0.1, "Co1": 1.84, "Co2": 1.61, "Zn1": -0.03}, "spin_polarisation_at_fermi_level_percent": 9, "list_of_orders": [{"order": "parallel spins", "energy_meV_per_magnetic_atom": 0}, {"order": "spins opposed in none of the Co2–Co2 pairs at 2.39 Å, none of the Co1–Co2 pairs at 2.40 Å, half of the Co2–Co2 pairs at 4.26 Å and none at 4.34 Å", "energy_meV_per_magnetic_atom": 11.0}, {"order": "spins opposed in none of the Co2–Co2 pairs at 2.39 Å, none of the Co1–Co2 pairs at 2.40 Å, all of the Co2–Co2 pairs at 4.26 Å and none at 4.34 Å", "energy_meV_per_magnetic_atom": 21}, {"order": "spins opposed in all of the Co2–Co2 pairs at 2.39 Å, none of the Co1–Co2 pairs at 2.40 Å, half of the Co2–Co2 pairs at 4.26 Å and all at 4.34 Å", "energy_meV_per_magnetic_atom": 119}]}, "structure": {"cell": {"a": 4.844, "b": 8.446, "c": 8.509}, "sites": [["Sc", "2a", 0, 0, 0], ["Co", "2b", 0, 0.5, 0.2934], ["Co", "8e", 0.2464, 0.2431, 0.7812], ["Zn", "2a", 0, 0, 0.3448], ["Zn", "2a", 0, 0, 0.675], ["Zn", "2b", 0, 0.5, 0.7511], ["Zn", "4d", 0, 0.2926, 0.5279], ["Zn", "4d", 0, 0.3415, 0.0309]], "relaxed_in": "r²SCAN", "starting_structure": "a calculated one from the Alexandria database"}, "ground_state": {"method": "r²SCAN", "program": "dft", "energy_above_hull_meV_per_atom": 7}, "notes_on_the_results": {"notes": ["By their coarse meshes of k-points, the list's energies can be several meV off.", "This is the lowest state found from 13 collinear starts. The list's distances and energies, per Co, are from rougher runs with fewer k-points, on the structure relaxed from parallel spins. With the two compared states relaxed and with the full k-points, the best other state of short period (spins opposed in none of the Co2–Co2 pairs at 2.39 Å, none of Co1–Co2 at 2.40 Å, all of Co2–Co2 at 4.26 Å and none at 4.34 Å) lies 17.9 meV per Co higher. An order that turns over less often, as with two layers up and two down, or unevenly, as with one spin in four, lies closer to parallel spins, at +10.1 meV per Co with the full k-points, but isn't counted as the best other state. The list leaves out further states, from +23 up."]}}